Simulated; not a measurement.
{"formula": "Nb5Mn", "space_group": "P4/mmm", "property": "magnetic moments under pressure", "method": {"name": "r²SCAN, from cells of slightly less and more volume with the shape and atoms relaxed, at 0 K", "program": "dft", "known_error": "In our tests of r²SCAN on three strongly magnetic metals, the net moment's fall with pressure was within 12% of the measured one in two of them, but three times too small in YFe₂, and in 29 crystals whose d ln m/d ln V was 1 or more, another meta-GGA found no magnetic order in half, and typically differed by a factor of two in the rest."}, "notes": ["The remaining notes are on the crystal's structure and ground state.", "r²SCAN can give a metal moments that are too large, or that the real one lacks, and can choose the wrong order."], "caution": "The crystal's structure or ground state is in some doubt; see the notes after the results.", "values": {"log_moment_slope_with_log_volume": 2.76, "hydrostatic_bulk_modulus_GPa": 143}, "structure": {"cell": {"a": 3.263, "c": 9.709}, "sites": [["Nb", "1a", 0, 0, 0], ["Nb", "2g", 0, 0, 0.3418], ["Nb", "2h", 0.5, 0.5, 0.1719], ["Mn", "1d", 0.5, 0.5, 0.5]], "relaxed_in": "r²SCAN", "starting_structure": "a calculated one from the Alexandria database"}, "ground_state": {"method": "r²SCAN", "program": "dft", "energy_above_hull_meV_per_atom": 50, "magnetic_order": "ferrimagnetic", "kind_of_order_is_decided_in_this_method": false}, "notes_on_the_results": {"notes": ["With 2% less and more volume (steps of 0.02 in ln V), and the shape and atoms relaxed, in the same magnetic order, the pressure changes by +2.98 and −2.75 GPa, which is a bulk modulus of 143 GPa. Each 1% of volume changes a by 0.37% and c by 0.26%.", "The integral of the spin density's size, which is 0.79 μB per atom, changes by −5.83% when squeezed and by +5.20% when stretched, so d ln m/d ln V is 2.76. The net moment changes by −0.109 and +0.119 μB per formula unit.", "The remaining notes are on the crystal's structure and ground state.", "The magnetic order is undecided, since the lowest states are too close to rank with confidence."]}, "run_times": {"this_property": ["r²SCAN relaxation in a fixed cell, 7 runs (6 atoms, 864 k-points, spin-polarised): from 9 s (1 step) to 18 s (3 steps) on 16 vCPUs (AMD EPYC), summing to 99 s."]}}